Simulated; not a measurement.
{"series": "The size of Y on a site of Ta in metals", "what_changes": "the host", "about": "These values are gathered from the members' own records, and the series may have further members that aren't given here. A pair of members is compared in the methods that have both. The methods disagree on it if two put it in opposite orders, each by more than any stated margin, and it's otherwise too close to tell if one is within that margin. Signs are counted likewise. A percentage is null where the mean size is within the margin. Agreement between methods doesn't show that they're right.", "quantities": [{"quantity": "the relaxation volume, in Å³", "methods_and_checks": ["Plane-wave PAW DFT, from supercells' stresses, with each method on its own lattice. On about 4×4×4 k-points the main method (PBEsol, or RPBE in Fe, Co and Ni) missed 63 measured volumes of solutes and vacancies in elemental metals by just over 25% of their mean size on average, with every clear sign right, which narrowly fails a mark that was set beforehand. It was worst in iron and for both vacancies that were checked, whose contractions came out about twice the measured ones. No compound was checked. The series' departures from straight lines depend on the k-mesh, and are unsure."], "members": [{"member": "WC-type TaN", "PBEsol": 5.5, "r²SCAN": 6.2, "RPBE": 6.4}, {"member": "rock-salt TaC", "PBEsol": 6.3, "r²SCAN": 6.8, "RPBE": 6.8}], "agreement": {"margin": 0.7, "all methods": {"on_each_member's_sign": {"agree": 2, "disagree": 0}, "on_each_pair's_order": {"agree": 0, "disagree": 0, "too_close_to_tell": 1}}, "r²SCAN against PBEsol": {"on_each_member's_sign": {"agree": 2, "disagree": 0}, "on_each_pair's_order": {"agree": 0, "disagree": 0, "too_close_to_tell": 1}, "mean_difference": 0.6, "mean_absolute_difference_as_percent_of_the_mean_size": 10.2, "mean_absolute_difference_in_changes_between_members_as_percent_of_their_mean_size": 25.0}, "RPBE against PBEsol": {"on_each_member's_sign": {"agree": 2, "disagree": 0}, "on_each_pair's_order": {"agree": 0, "disagree": 0, "too_close_to_tell": 1}, "mean_difference": 0.7, "mean_absolute_difference_as_percent_of_the_mean_size": 11.9, "mean_absolute_difference_in_changes_between_members_as_percent_of_their_mean_size": 50.0}}}]}